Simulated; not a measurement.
{"formula": "Ba2Mg5Zn12", "space_group": "R-3m", "property": "plasma frequency and Fermi velocity", "method": {"name": "r²SCAN", "program": "The DFT code and BoltzTraP2 26.3.1", "known_error": "In our tests on 28 metals, its plasma frequencies missed the measured ones by 13% in the median and were mostly too high, most of all in the magnets Fe and FeSn, at 1.7 and 2.6 times the measured."}, "notes": ["BoltzTraP2 interpolated the bands from 3266 irreducible k-points. The sums over the Fermi surface are at 300 K, without spin–orbit coupling. The plasma frequency is Drude's, unscreened. All electrons are taken to have one mean free path λ, which isn't calculated. Correlations that make electrons heavier are left out."], "values": {"plasma_frequency_eV": 3.24, "rms_fermi_velocity_1e5_m_per_s": 4.96, "resistivity_times_mean_free_path_1e-16_ohm_m2": 24.8, "lowest_plasma_frequency_eV": 3.11, "highest_plasma_frequency_eV": 3.31, "resistivity_times_mean_free_path_along_best_axis_1e-16_ohm_m2": 24.0, "resistivity_times_mean_free_path_along_worst_axis_1e-16_ohm_m2": 26.5}, "structure": {"cell": {"a": 9.552, "c": 14.279}, "sites": [["Ba", "6c", 0, 0, 0.3444], ["Mg", "6c", 0, 0, 0.0994], ["Mg", "9d", 0.5, 0, 0.5], ["Zn", "18f", 0.2757, 0, 0], ["Zn", "18h", 0.1621, 0.8379, 0.4948]], "relaxed_in": "r²SCAN", "starting_structure": "a calculated one from the Alexandria database"}, "ground_state": {"method": "r²SCAN", "program": "dft", "energy_above_hull_meV_per_atom": 77, "magnetic_order": "none"}, "notes_on_the_results": {"notes": ["The plasma frequency is 3.31 eV in the ab plane and 3.11 along c, with a root mean square of 3.24. On their own k-mesh, these sums have 0.32 states per eV and atom at the Fermi level.", "The resistivity times λ is 24.0 × 10⁻¹⁶ Ω m² in the ab plane and 26.5 along c, with a harmonic mean of 24.8."]}, "run_times": {"this_property": ["r²SCAN single point with band energies, 12 runs (19 atoms, 112 k-points): from 13 s (bands at 31 k-points) to 3.2 min (bands at 1,633 k-points) on 16 vCPUs (Intel Xeon), summing to 17 min.", "BoltzTraP2, band interpolation and Boltzmann transport, 5 runs (19 atoms): from 4 s (9 bands, 31 irreducible k-points) to 12 s (9 bands, 1,248 irreducible k-points) on 4 vCPUs (Intel Xeon), summing to 31 s.", "BoltzTraP2, band interpolation and Boltzmann transport (19 atoms, 9 bands, 3,266 irreducible k-points): 41 s on 32 vCPUs (AMD EPYC).", "Together these used 4.8 vCPU-hours."]}}